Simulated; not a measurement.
{"formula": "Cs2KAg2F7", "space_group": "I4/mmm", "property": "orbital make-up of the electronic states", "method": {"name": "r²SCAN, with Löwdin's projections of the states", "program": "our DFT code", "known_error": "In our tests on 61 crystals, our DFT code and VASP agreed within 0.05 eV on a centre and 1 point on a share nine times in ten, but another choice of orbitals often changes a share by 10 to 60% of itself, and typically moves a centre by 0.1 eV, or by 0.3 for an early metal's d and 0.7 for a metal's p."}, "notes": ["Our DFT code projects the states on free atoms' orbitals, made orthogonal by Löwdin's method, and our own script averages over energy, so counts and shares are approximate.", "A shell's centre is the mean energy of the middle 80% of its filled states, over all its element's atoms, and its marks are the means around their 10% and 90% points. Its count includes its share of the bonds, so a formally empty shell has one too.", "What a shell has below the lowest energy that is counted, as in the 2s bands of N, O and F, is left out, so its count can be short.", "Energies are from the Fermi level, and states are counted down to −12 eV, or −17 for Cs 5p and K 3p. A shell may have gaps between its marks, so its centre is a mean and needn't be a level. Weight in a distant band can pull a mark far out, and the centre too.", "Densities of states are of both spins, and are converged to about 5%, except beside narrow peaks and in dips. Those at the Fermi level are averaged over about 0.1 eV, so beside a steep edge they take in its tail.", "The empty d shells of Cs and K aren't projected on, though those of Ca, Sr and Ba are. So the other atoms' figures take in part of that weight, and can read up to about a fifth higher than they would beside one of those three.", "The rest of the states lies in shells that aren't named, such as most elements' outer s, or in no orbital, as between the atoms. Most metals' empty p shells aren't projected on, so their neighbours' counts and shares take in part of that weight.", "These states are calculated without spin–orbit coupling, which would split Cs 5p."], "caution": "The crystal's structure or ground state is in some doubt; see the notes after the results.", "structure": {"cell": {"a": 4.4, "c": 22.989}, "sites": [["Cs", "4e", 0, 0, 0.182], ["K", "2a", 0, 0, 0], ["Ag", "4e", 0, 0, 0.4081], ["F", "2b", 0, 0, 0.5], ["F", "4e", 0, 0, 0.3127], ["F", "8g", 0, 0.5, 0.087]], "relaxed_in": "r²SCAN", "starting_structure": "a calculated one from the Alexandria database"}, "values": {"filled_shells": {"Cs 5p": {"electrons_per_atom": 5.9, "centre_eV": -6.99, "lower_mark_eV": -7.3, "upper_mark_eV": -5.7}, "K 3p": {"electrons_per_atom": 6.0, "centre_eV": -12.17, "lower_mark_eV": -12.2, "upper_mark_eV": -12.1}, "Ag 4d": {"electrons_per_atom": 9.4, "centre_eV": -2.85, "lower_mark_eV": -5.3, "upper_mark_eV": -1.0}, "F 2p": {"electrons_per_atom": 5.7, "centre_eV": -3.49, "lower_mark_eV": -5.5, "upper_mark_eV": -1.9}}, "states_at_the_fermi_level_per_eV_per_atom": 0.21, "mean_states_per_eV_per_atom_in_ranges_from_the_fermi_level": {"−1.5 to 0 eV": 0.26, "−0.3 to 0 eV": 0.25, "0 to 0.3 eV": 0.24, "0 to 1.5 eV": 0.11}, "shares_at_the_fermi_level_percent": {"Ag 4d": 55, "F 2p": 42, "the rest": 2}, "states_at_the_fermi_level_per_eV_per_atom_of_its_element": {"Ag 4d": 0.72, "F 2p": 0.16}}, "ground_state": {"method": "r²SCAN", "program": "our DFT code", "energy_above_hull_meV_per_atom": 26, "magnetic_order": "none"}, "notes_on_the_results": {"notes": ["Within 1.5 eV of the Fermi level the density of states, per eV and atom and averaged over about 0.1 eV, is highest (0.40) at +0.45 eV. Within 1.5 eV of the Fermi level it is lowest (0.000) at the upper end of that range.", "The remaining notes are on the crystal's structure and ground state.", "By the formula's charges, there are holes on its Ag or its anions, which r²SCAN may spread too far. So the real crystal may have moments or a gap, as most other salts with such holes do in our calculations."]}, "run_times": {"this_property": ["Our DFT code, r²SCAN single point with density of states (12 atoms, 8×8×8 k-mesh, 15×15×15 k-mesh for the density of states): 34 s on 16 vCPUs (Intel Xeon)."]}}